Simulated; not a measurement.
{"formula": "CaSc2S4", "space_group": "Pnma", "property": "Seebeck coefficient against doping and temperature", "of": {"carriers": "electrons"}, "method": {"name": "Boltzmann equation at a constant relaxation time, on r²SCAN's bands with spin–orbit coupling", "program": "The DFT code and BoltzTraP2 26.3.1", "known_error": "In our only tests with gaps over 1 eV in r²SCAN, on three oxides and TiCoSb, whose gaps reach 2.2 eV, it fell short of all 14 measured coefficients, typically by a third. Our checks add no k-points between the lines that a note describes, so a value can occasionally be off by several times what they show, above all where many bands cross near an edge, as in a supercell."}, "notes": ["Each mass is that of one parabolic band with as many electrons and the same conductivity or Seebeck coefficient.", "The values without an axis are for grains of all orientations side by side.", "While one sign of carrier conducts, the coefficient depends on how the relaxation time changes with energy, and not on its length. The second set of values has scattering in proportion to the density of states, which in doped crystals missed measurements by more, nearly always falling short, and sometimes had the wrong sign.", "Doping only moves the Fermi level in the static crystal's bands, which is crude at 10²¹ per cm³. Phonon drag and polarons are left out, and whether the crystal can be so doped or so heated isn't calculated.", "The remaining notes are on the crystal's structure and ground state.", "The gap in r²SCAN is typically 20 to 30% too narrow, by our tests."], "values": {"net_doping_per_cm3": [1e+18, 1e+19, 1e+20, 1e+21], "seebeck_coefficient_microvolt_per_K": {"300 K": [-469, -274, -108, -43], "600 K": [-564, -367, -183, -79], "900 K": [-631, -433, -244, -110]}, "seebeck_coefficient_with_scattering_by_density_of_states_microvolt_per_K": {"300 K": [-421, -228, -71, 24], "600 K": [-506, -310, -126, 9], "900 K": [-557, -360, -168, -14]}, "seebeck_coefficient_by_axis_microvolt_per_K": {"a": {"300 K": [-466, -272, -105, -70], "600 K": [-565, -369, -187, -98], "900 K": [-639, -442, -254, -115]}, "b": {"300 K": [-468, -274, -107, -43], "600 K": [-565, -368, -184, -82], "900 K": [-634, -437, -248, -118]}, "c": {"300 K": [-472, -277, -110, -16], "600 K": [-563, -365, -178, -47], "900 K": [-616, -418, -226, -74]}}, "conductivity_over_relaxation_time_1e18_per_ohm_m_s": {"300 K": [0.04, 0.4, 3.8, 27], "600 K": [0.037, 0.37, 3.6, 26], "900 K": [0.033, 0.33, 3.2, 24]}, "conductivity_over_relaxation_time_by_axis_1e18_per_ohm_m_s": {"a": {"300 K": [0.017, 0.17, 1.6, 13], "600 K": [0.016, 0.16, 1.5, 13], "900 K": [0.015, 0.14, 1.4, 12]}, "b": {"300 K": [0.077, 0.77, 7.3, 53], "600 K": [0.072, 0.71, 6.9, 51], "900 K": [0.064, 0.64, 6.2, 48]}, "c": {"300 K": [0.026, 0.26, 2.6, 14], "600 K": [0.025, 0.25, 2.4, 14], "900 K": [0.021, 0.21, 2.0, 12]}}, "undoped_seebeck_coefficient_microvolt_per_K": {"900 K": -149}, "undoped_seebeck_coefficient_with_scattering_by_density_of_states_microvolt_per_K": {"900 K": -340}, "undoped_seebeck_coefficient_by_axis_microvolt_per_K": {"a": {"900 K": 540}, "b": {"900 K": -638}, "c": {"900 K": null}}, "undoped_conductivity_over_relaxation_time_1e18_per_ohm_m_s": {"900 K": 0.00023}, "undoped_conductivity_over_relaxation_time_by_axis_1e18_per_ohm_m_s": {"a": {"900 K": 0.00023}, "b": {"900 K": 0.00032}, "c": {"900 K": 0.00015}}, "undoped_carriers_of_each_sign_per_cm3": {"900 K": 4000000000000000.0}, "fermi_level_above_the_conduction_band_bottom_eV": {"300 K": [-0.08, -0.01, 0.09, 0.34], "600 K": [-0.21, -0.09, 0.06, 0.31], "900 K": [-0.37, -0.19, 0.01, 0.28]}, "conductivity_mass_in_electron_masses": {"300 K": [0.7, 0.7, 0.73, 1.0], "600 K": [0.75, 0.75, 0.78, 1.1], "900 K": [0.84, 0.85, 0.88, 1.2]}, "seebeck_mass_in_electron_masses": {"300 K": [0.83, 0.83, 0.85, 1.4], "600 K": [0.87, 0.87, 0.89, 1.4], "900 K": [0.97, 0.97, 1.0, 1.3]}, "highest_power_factor_over_relaxation_time_1e10_W_per_m_K2_s": {"300 K": 4.9, "600 K": 16, "900 K": 29}, "doping_at_that_power_factor_per_cm3": {"300 K": 1e+21, "600 K": 1e+21, "900 K": 1e+21}, "seebeck_coefficient_at_that_power_factor_microvolt_per_K": {"300 K": -43, "600 K": -79, "900 K": -110}, "with_a_coefficient_of_at_least_100_microvolt_per_K": {"highest_power_factor_over_relaxation_time_1e10_W_per_m_K2_s": {"300 K": 4.5, "600 K": 14}, "doping_at_that_power_factor_per_cm3": {"300 K": 7e+19, "600 K": 4e+20}, "seebeck_coefficient_at_that_power_factor_microvolt_per_K": {"300 K": -130, "600 K": -100}}, "gap_of_these_bands_eV": 1.64}, "structure": {"cell": {"a": 11.541, "b": 3.735, "c": 13.491}, "sites": [["Ca", "4c", 0.2399, 0.25, 0.1668], ["Sc", "4c", 0.0574, 0.25, 0.3879], ["Sc", "4c", 0.0857, 0.25, 0.9033], ["S", "4c", 0.0916, 0.25, 0.5748], ["S", "4c", 0.298, 0.25, 0.831], ["S", "4c", 0.3747, 0.25, 0.533], ["S", "4c", 0.4668, 0.25, 0.285]], "relaxed_in": "r²SCAN", "starting_structure": "a measured one from the Crystallography Open Database"}, "ground_state": {"method": "r²SCAN", "program": "dft", "energy_above_hull_meV_per_atom": 0, "magnetic_order": "none"}, "notes_on_the_results": {"notes": ["The bands have a gap of 1.64 eV, against a gap of 1.65 eV without spin–orbit coupling.", "The sums count the calculated bands' states within 1.2 eV of the band edges, with BoltzTraP2's limit on the Fermi function's argument (fd._FD_XMAX) set to 60. For the second set, our script finds the mean squared velocity at each energy in bins of 0.005 meV, on up to eight randomly shifted k-meshes.", "BoltzTraP2 interpolated the bands from 522 k-points that symmetry leaves distinct, and misses further points near the edges by about 2 meV. The crystal's lattice planes lie up to 13.5 Å apart, so each k-point near a band edge was put on a line of 16 across the zone, at right angles to those planes. As a check, the sums were repeated with lines of half as many, and with a Fourier series that is smoother from one line to the next, each time with other random shifts. That changes the given tables of Seebeck coefficients and conductivities by 3% or less, with a coefficient's size taken as at least 86 μV/K and at most 500. Any that it changes by over 5%, or doesn't give, is null, as is an axis's coefficient wherever its conductivity is. So is any mass or power factor that rests on one, or itself changes by over 10%, or whose best doping isn't settled.", "The undoped values hang on the gap, and the coefficient above all on the assumption that electrons and holes have the same relaxation time. At 900 K they hold only for a perfect crystal, since a real one's defects can outnumber so few carriers. At 300 and 600 K so few carriers cross the gap that they aren't given.", "The highest power factor is sought among the dopings of 10¹⁷ to 10²¹ per cm³ that give the coefficient the carriers' own sign, and leave the Fermi level within 0.5 eV of the gap. At 300, 600 and 900 K it is still rising at one of those limits. At 300 and 600 K its coefficient is under 100 μV/K in size, so the carriers' own conduction of heat would leave a poor thermoelectric."]}, "run_times": {"this_property": ["r²SCAN+SOC single point with band energies, 3 runs (28 atoms, 20 k-points): from 55 s (bands at 24 k-points) to 1.7 min (bands at 81 k-points) on 16 vCPUs (AMD EPYC), summing to 4.0 min.", "r²SCAN+SOC single point with band energies, 3 runs (28 atoms, 20 k-points, bands at 128 k-points): 2.4 to 7.8 min each on 16 vCPUs (Intel Xeon), summing to 13 min.", "BoltzTraP2, band interpolation and Boltzmann transport, 3 runs (28 atoms, 24 bands): from 8 s (275 irreducible k-points) to 13 s (522 irreducible k-points) on 4 vCPUs (AMD EPYC), summing to 34 s.", "Together these used 4.5 vCPU-hours."]}}